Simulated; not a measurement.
{"series": "A free film of a compound in the phase monoclinic (P2₁/c) with (010) faces, 6 layers of cations thick, at -1.5% biaxial strain, bare", "what_changes": "the compound", "about": "These values are gathered from the members' own records, and the series may have further members that aren't given here. A pair of members is compared in the methods that have both. The methods disagree on it if two put it in opposite orders, each by more than any stated margin, and it's otherwise too close to tell if one is within that margin. Signs are counted likewise. A percentage is null where the mean size is within the margin. Agreement between methods doesn't show that they're right.", "quantities": [{"quantity": "the mean surface energy of its two faces, in J/m²", "methods_and_checks": ["Single points, in VASP unless another code is named, on r²SCAN+rVV10 structures that the learned potential PET-MAD searched, at 0 K with static nuclei. One-shot HSE06 is HSE06's energy and levels on r²SCAN+rVV10's orbitals, without self-consistency. r²SCAN+rVV10's bare surface energies, as means over Wulff shapes, against 17 measured on oxides, nearly all by calorimetry on powders: 28% off on average (our mark is 25%), and 7 are too large in size; the changes between them are 79% off (mark 50%), and 37 of 49 go the right way. This missed our marks. The measurements disagree too: monoclinic ZrO2 has 3.45 J/m² by its heat of solution (Radha et al., 2009), and 1.93 by that of adsorbing water (Drazin and Castro, 2015). r²SCAN+rVV10's shifts of the outer atoms, against 18 from diffraction on TiO2, Al2O3, MgO and ZnO: 64% off on average (our mark is 40%), and 12 are too large in size; 16 of 18 have the right sign. This missed our marks. A search with twice the effort, from another seed, found a lower form, by over 0.02 J/m², in 0 of 40 bare films that keep their phase. The largest gain was 0.00 J/m², or 0% of their mean surface energy. The records give the forms so found, but a film with no such start may have missed as much."], "members": [{"member": "HfO2", "r²SCAN+rVV10": 1.787, "r²SCAN": 1.542, "PBEsol": 1.456, "LDA": 1.7, "one-shot HSE06": 1.39, "HSE06": 1.386}, {"member": "ZrO2", "r²SCAN+rVV10": 1.598, "r²SCAN": 1.371, "PBEsol": 1.305, "LDA": 1.547, "one-shot HSE06": 1.249, "HSE06": 1.249}, {"member": "Hf0.5Zr0.5O2", "r²SCAN+rVV10": 1.683, "r²SCAN": 1.447, "PBEsol": 1.374, "LDA": 1.616, "one-shot HSE06": 1.312, "HSE06": 1.31}], "agreement": {"margin": 0.02, "all methods": {"on_each_member's_sign": {"agree": 3, "disagree": 0}, "on_each_pair's_order": {"agree": 3, "disagree": 0}}, "r²SCAN against r²SCAN+rVV10": {"on_each_member's_sign": {"agree": 3, "disagree": 0}, "on_each_pair's_order": {"agree": 3, "disagree": 0}, "mean_difference": -0.236, "mean_absolute_difference_as_percent_of_the_mean_size": 14.0, "mean_absolute_difference_in_changes_between_members_as_percent_of_their_mean_size": 9.5}, "PBEsol against r²SCAN+rVV10": {"on_each_member's_sign": {"agree": 3, "disagree": 0}, "on_each_pair's_order": {"agree": 3, "disagree": 0}, "mean_difference": -0.311, "mean_absolute_difference_as_percent_of_the_mean_size": 18.4, "mean_absolute_difference_in_changes_between_members_as_percent_of_their_mean_size": 20.1}, "LDA against r²SCAN+rVV10": {"on_each_member's_sign": {"agree": 3, "disagree": 0}, "on_each_pair's_order": {"agree": 3, "disagree": 0}, "mean_difference": -0.0683, "mean_absolute_difference_as_percent_of_the_mean_size": 4.0, "mean_absolute_difference_in_changes_between_members_as_percent_of_their_mean_size": 19.0}, "one-shot HSE06 against r²SCAN+rVV10": {"on_each_member's_sign": {"agree": 3, "disagree": 0}, "on_each_pair's_order": {"agree": 3, "disagree": 0}, "mean_difference": -0.372, "mean_absolute_difference_as_percent_of_the_mean_size": 22.0, "mean_absolute_difference_in_changes_between_members_as_percent_of_their_mean_size": 25.4}, "HSE06 against r²SCAN+rVV10": {"on_each_member's_sign": {"agree": 3, "disagree": 0}, "on_each_pair's_order": {"agree": 3, "disagree": 0}, "mean_difference": -0.374, "mean_absolute_difference_as_percent_of_the_mean_size": 22.2, "mean_absolute_difference_in_changes_between_members_as_percent_of_their_mean_size": 27.5}}}, {"quantity": "the film's energy over the compound's usual crystal, in meV per cation", "methods_and_checks": ["Single points, in VASP unless another code is named, on r²SCAN+rVV10 structures that the learned potential PET-MAD searched, at 0 K with static nuclei. One-shot HSE06 is HSE06's energy and levels on r²SCAN+rVV10's orbitals, without self-consistency. r²SCAN+rVV10's bare surface energies, as means over Wulff shapes, against 17 measured on oxides, nearly all by calorimetry on powders: 28% off on average (our mark is 25%), and 7 are too large in size; the changes between them are 79% off (mark 50%), and 37 of 49 go the right way. This missed our marks. The measurements disagree too: monoclinic ZrO2 has 3.45 J/m² by its heat of solution (Radha et al., 2009), and 1.93 by that of adsorbing water (Drazin and Castro, 2015). r²SCAN+rVV10's shifts of the outer atoms, against 18 from diffraction on TiO2, Al2O3, MgO and ZnO: 64% off on average (our mark is 40%), and 12 are too large in size; 16 of 18 have the right sign. This missed our marks. A search with twice the effort, from another seed, found a lower form, by over 0.02 J/m², in 0 of 40 bare films that keep their phase. The largest gain was 0.00 J/m², or 0% of their mean surface energy. The records give the forms so found, but a film with no such start may have missed as much."], "members": [{"member": "HfO2", "r²SCAN+rVV10": 488.2, "r²SCAN": 431.0, "PBEsol": 401.8, "LDA": 451.8, "one-shot HSE06": 391.2, "HSE06": 390.5}, {"member": "ZrO2", "r²SCAN+rVV10": 443.4, "r²SCAN": 389.3, "PBEsol": 362.0, "LDA": 414.6, "one-shot HSE06": 354.7, "HSE06": 355.2}, {"member": "Hf0.5Zr0.5O2", "r²SCAN+rVV10": 463.2, "r²SCAN": 407.6, "PBEsol": 379.8, "LDA": 431.0, "one-shot HSE06": 370.9, "HSE06": 370.7}], "agreement": {"margin": 3.0, "all methods": {"on_each_member's_sign": {"agree": 3, "disagree": 0}, "on_each_pair's_order": {"agree": 3, "disagree": 0}}, "r²SCAN against r²SCAN+rVV10": {"on_each_member's_sign": {"agree": 3, "disagree": 0}, "on_each_pair's_order": {"agree": 3, "disagree": 0}, "mean_difference": -55.6, "mean_absolute_difference_as_percent_of_the_mean_size": 12.0, "mean_absolute_difference_in_changes_between_members_as_percent_of_their_mean_size": 6.9}, "PBEsol against r²SCAN+rVV10": {"on_each_member's_sign": {"agree": 3, "disagree": 0}, "on_each_pair's_order": {"agree": 3, "disagree": 0}, "mean_difference": -83.7, "mean_absolute_difference_as_percent_of_the_mean_size": 18.0, "mean_absolute_difference_in_changes_between_members_as_percent_of_their_mean_size": 11.2}, "LDA against r²SCAN+rVV10": {"on_each_member's_sign": {"agree": 3, "disagree": 0}, "on_each_pair's_order": {"agree": 3, "disagree": 0}, "mean_difference": -32.5, "mean_absolute_difference_as_percent_of_the_mean_size": 7.0, "mean_absolute_difference_in_changes_between_members_as_percent_of_their_mean_size": 17.0}, "one-shot HSE06 against r²SCAN+rVV10": {"on_each_member's_sign": {"agree": 3, "disagree": 0}, "on_each_pair's_order": {"agree": 3, "disagree": 0}, "mean_difference": -92.7, "mean_absolute_difference_as_percent_of_the_mean_size": 19.9, "mean_absolute_difference_in_changes_between_members_as_percent_of_their_mean_size": 18.5}, "HSE06 against r²SCAN+rVV10": {"on_each_member's_sign": {"agree": 3, "disagree": 0}, "on_each_pair's_order": {"agree": 3, "disagree": 0}, "mean_difference": -92.8, "mean_absolute_difference_as_percent_of_the_mean_size": 20.0, "mean_absolute_difference_in_changes_between_members_as_percent_of_their_mean_size": 21.2}}}, {"quantity": "the film's gap, in eV", "methods_and_checks": ["Single points, in VASP unless another code is named, on r²SCAN+rVV10 structures that the learned potential PET-MAD searched, at 0 K with static nuclei. One-shot HSE06 is HSE06's energy and levels on r²SCAN+rVV10's orbitals, without self-consistency. The crystals' ionisation energies in HSE06, one-shot or self-consistent, against 9 from photoemission on oxides and GaN: 7% off on average (our mark is 10%), and 3 are too large in size; the changes between them are 71% off (mark 50%), and 24 of 27 go the right way. This missed our marks. A search with twice the effort, from another seed, found a lower form, by over 0.02 J/m², in 0 of 40 bare films that keep their phase. The largest gain was 0.00 J/m², or 0% of their mean surface energy. The records give the forms so found, but a film with no such start may have missed as much. One-shot gaps are wider than self-consistent ones by 10% in TiO2, 32% in CeO2, and within 5% of them in our other compounds that had both."], "members": [{"member": "HfO2", "r²SCAN+rVV10": 4.41, "one-shot HSE06": 5.65, "HSE06": 5.56}, {"member": "ZrO2", "r²SCAN+rVV10": 4.02, "one-shot HSE06": 5.22, "HSE06": 5.14}, {"member": "Hf0.5Zr0.5O2", "r²SCAN+rVV10": 4.14, "one-shot HSE06": 5.35, "HSE06": 5.27}], "agreement": {"margin": 0.05, "all methods": {"on_each_member's_sign": {"agree": 3, "disagree": 0}, "on_each_pair's_order": {"agree": 3, "disagree": 0}}, "one-shot HSE06 against r²SCAN+rVV10": {"on_each_member's_sign": {"agree": 3, "disagree": 0}, "on_each_pair's_order": {"agree": 3, "disagree": 0}, "mean_difference": 1.22, "mean_absolute_difference_as_percent_of_the_mean_size": 29.0, "mean_absolute_difference_in_changes_between_members_as_percent_of_their_mean_size": 10.3}, "HSE06 against r²SCAN+rVV10": {"on_each_member's_sign": {"agree": 3, "disagree": 0}, "on_each_pair's_order": {"agree": 3, "disagree": 0}, "mean_difference": 1.13, "mean_absolute_difference_as_percent_of_the_mean_size": 27.0, "mean_absolute_difference_in_changes_between_members_as_percent_of_their_mean_size": 7.7}}}, {"quantity": "the crystal's ionisation energy through the film's faces, as their mean, in eV", "methods_and_checks": ["Single points, in VASP unless another code is named, on r²SCAN+rVV10 structures that the learned potential PET-MAD searched, at 0 K with static nuclei. One-shot HSE06 is HSE06's energy and levels on r²SCAN+rVV10's orbitals, without self-consistency. The crystals' ionisation energies in HSE06, one-shot or self-consistent, against 9 from photoemission on oxides and GaN: 7% off on average (our mark is 10%), and 3 are too large in size; the changes between them are 71% off (mark 50%), and 24 of 27 go the right way. This missed our marks. A search with twice the effort, from another seed, found a lower form, by over 0.02 J/m², in 0 of 40 bare films that keep their phase. The largest gain was 0.00 J/m², or 0% of their mean surface energy. The records give the forms so found, but a film with no such start may have missed as much. One-shot gaps are wider than self-consistent ones by 10% in TiO2, 32% in CeO2, and within 5% of them in our other compounds that had both."], "members": [{"member": "HfO2", "r²SCAN+rVV10": 8.44, "one-shot HSE06": 9.18, "HSE06": 9.2}, {"member": "ZrO2", "r²SCAN+rVV10": 8.25, "one-shot HSE06": 8.99, "HSE06": 9.01}, {"member": "Hf0.5Zr0.5O2", "r²SCAN+rVV10": 8.33, "one-shot HSE06": 9.07, "HSE06": 9.08}], "agreement": {"margin": 0.05, "all methods": {"on_each_member's_sign": {"agree": 3, "disagree": 0}, "on_each_pair's_order": {"agree": 3, "disagree": 0}}, "one-shot HSE06 against r²SCAN+rVV10": {"on_each_member's_sign": {"agree": 3, "disagree": 0}, "on_each_pair's_order": {"agree": 3, "disagree": 0}, "mean_difference": 0.74, "mean_absolute_difference_as_percent_of_the_mean_size": 8.9, "mean_absolute_difference_in_changes_between_members_as_percent_of_their_mean_size": 0.0}, "HSE06 against r²SCAN+rVV10": {"on_each_member's_sign": {"agree": 3, "disagree": 0}, "on_each_pair's_order": {"agree": 3, "disagree": 0}, "mean_difference": 0.757, "mean_absolute_difference_as_percent_of_the_mean_size": 9.1, "mean_absolute_difference_in_changes_between_members_as_percent_of_their_mean_size": 5.3}}}, {"quantity": "the mean surface stress, in N/m", "methods_and_checks": ["Single points, in VASP unless another code is named, on r²SCAN+rVV10 structures that the learned potential PET-MAD searched, at 0 K with static nuclei. One-shot HSE06 is HSE06's energy and levels on r²SCAN+rVV10's orbitals, without self-consistency. It hasn't been checked against measurements. A search with twice the effort, from another seed, found a lower form, by over 0.02 J/m², in 0 of 40 bare films that keep their phase. The largest gain was 0.00 J/m², or 0% of their mean surface energy. The records give the forms so found, but a film with no such start may have missed as much."], "members": [{"member": "HfO2", "r²SCAN+rVV10": 1.1}, {"member": "ZrO2", "r²SCAN+rVV10": 0.82}, {"member": "Hf0.5Zr0.5O2", "r²SCAN+rVV10": 0.91}]}]}